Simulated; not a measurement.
{"formula": "Lu3Au3Sb4", "space_group": "I-43d", "property": "Bader charges", "method": {"name": "r²SCAN, with Bader's analysis of the density", "program": "our DFT code", "known_error": "In our tests on over 100 crystals, our DFT code's and VASP's mean charges of an element differed by 0.01 e in the median, and by about 0.3 e at most, in perchlorates, where our DFT code's match a calculation with all the electrons."}, "notes": ["A Bader charge is not an oxidation state: in a salt it's usually smaller, and in an alloy it also counts how the atoms share the space.", "Our own script averages the atoms' charges, and gives any maximum of the density on a bond between two like atoms of a non-metal or metalloid to those atoms.", "The values leave out spin–orbit coupling."], "caution": "The crystal's structure or ground state is in some doubt; see the notes after the results.", "structure": {"cell": {"a": 9.793}, "sites": [["Lu", "12a", 0.375, 0, 0.25], ["Au", "12b", 0.875, 0, 0.25], ["Sb", "16c", 0.0888, 0.0888, 0.0888]], "relaxed_in": "r²SCAN", "starting_structure": "a calculated one from the Materials Project"}, "values": {"mean_charges_e": {"Lu": 1.77, "Au": -1.25, "Sb": -0.39}, "mean_basin_volumes_Å3": {"Lu": 15.7, "Au": 25.1, "Sb": 28.1}}, "ground_state": {"method": "r²SCAN", "program": "our DFT code", "energy_above_hull_meV_per_atom": 0, "magnetic_order": "none"}, "notes_on_the_results": {"notes": ["The remaining notes are on the crystal's structure and ground state.", "Without spin–orbit coupling, a narrow gap in r²SCAN of a compound of Sb, Te, Hg or Tl can be too wide as well as too narrow."]}, "run_times": {"this_property": ["Our DFT code, r²SCAN single point with Bader charges (20 atoms, 5×5×5 k-mesh): 50 s on 4 vCPUs (AMD EPYC)."]}}